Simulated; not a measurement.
{"formula": "Y2Sc2Sn2N", "space_group": "I4/mmm", "property": "magnetic ordering temperature, exchange couplings and magnons", "method": {"name": "r²SCAN linear response, with a classical Monte Carlo", "program": "The DFT code and UppASD 6.0.2"}, "notes": ["The spins are turned slightly, with all the electrons free to relax, and the energy is mapped on E = −Σ J e·e over pairs of unit vectors, so a positive J favours parallel spins.", "The Curie–Weiss temperature is much rougher than an ordering temperature, and can have the wrong sign where couplings compete.", "A coupling's neighbours are the number of such pairs that an atom of its first site has, on average.", "The values leave out spin–orbit coupling."], "caution": "Some of these results are doubtful; see the notes after them.", "structure": {"cell": {"a": 4.433, "c": 15.873}, "sites": [["Y", "4e", 0, 0, 0.1608], ["Sc", "4c", 0, 0.5, 0], ["Sn", "4e", 0, 0, 0.3635], ["N", "2a", 0, 0, 0]], "relaxed_in": "r²SCAN", "starting_structure": "a calculated one from the Alexandria database"}, "values": {"curie_temperature_K": 117, "mean_field_temperature_K": 129, "curie_weiss_temperature_K": 128, "model_keeps_the_order": true, "magnon_bandwidth_meV": 342, "spin_wave_stiffness_meV_Å2": 1500, "exchange_stiffness_pJ_per_m": 3.7, "mean_spins_with_what_they_induce_μB": {"Y": 0.22, "Sc": 0.25}, "chief_couplings": [{"pair": "Sc–Sc", "distance_Å": 3.13, "neighbours": 4, "J_meV": 1.85}, {"pair": "Sc–Sc", "distance_Å": 4.43, "neighbours": 2, "J_meV": 2.81}, {"pair": "Sc–Sc", "distance_Å": 4.43, "neighbours": 2, "J_meV": 0.66}, {"pair": "Y–Sc", "distance_Å": 3.38, "neighbours": 4, "J_meV": 1.41}, {"pair": "Y–Sc", "distance_Å": 5.58, "neighbours": 8, "J_meV": 0.38}, {"pair": "Y–Sc", "distance_Å": 5.82, "neighbours": 4, "J_meV": 0.72}, {"pair": "Y–Y", "distance_Å": 4.22, "neighbours": 4, "J_meV": 1.99}, {"pair": "Y–Y", "distance_Å": 6.76, "neighbours": 4, "J_meV": 0.59}]}, "ground_state": {"method": "r²SCAN", "program": "dft", "energy_above_hull_meV_per_atom": 0, "magnetic_order": "ferromagnetic"}, "notes_on_the_results": {"notes": ["No d or f shell in it has a moment of over 0.25 μB, so the model takes the atoms with the largest moments for its spins. Such moments needn't act as rigid spins, so its temperatures may be far off.", "In this calculation it is a metal.", "All of one atom's couplings add up to: Y +28.3, Sc +37.0 meV. The model fades them out between 12 and 24 Å, and each sum is of the faded ones, though the chief couplings are given whole. Couplings that aren't listed change these sums markedly.", "In the model this order is stable against every small turn, so no spiral, canting or other order lies lower.", "Moments this small change their size as they turn, which the model leaves out, so the temperatures may be wrong by a factor of two or more.", "The magnons are from linear spin-wave theory without anisotropy. The higher magnons would be broadened by the electrons' spin flips. The model holds these small moments at a fixed size, so its magnons may be far off.", "The response is on a k-mesh of 576 points, with a smearing of 0.1 eV.", "A metal's distant couplings converge slowly. In our test on 142 metals of up to 16 atoms, by the force theorem, a k-mesh 1.5 times as fine, with the couplings faded out by 36 Å, changed the mean-field temperature by a median 1%. It changed those stiffnesses and magnon speeds that we would give as values by a median 3%, and one in ten by over 14%, and it reversed the order's stability against small turns in 9 of the metals.", "The remaining notes are on the crystal's structure and ground state.", "DFT often gives a metal weak moments that the real one lacks, so this one's may not be real."]}, "run_times": {"this_property": ["r²SCAN single point (7 atoms, 100 k-points, spin-polarised, light settings): 8 s on 4 vCPUs (AMD EPYC).", "r²SCAN single point with exchange couplings (7 atoms, 576 k-points, spin-polarised): 4.0 min on 8 vCPUs (Intel Xeon).", "UppASD, classical Heisenberg Monte Carlo temperature scan with the model's ground state and spin waves (4 spins and 2,935 couplings per cell, supercells of some thousands of spins): 4.4 min on 4 vCPUs (AMD EPYC).", "Together these used 50 vCPU-minutes."]}}